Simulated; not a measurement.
{"formula": "C12H8Cu2N4S3", "space_group": "P2/c", "property": "electric field gradients and quadrupole couplings", "method": {"name": "r²SCAN+rVV10", "program": "dft", "known_error": "In our tests on 74 crystals, 83 quadrupole couplings of various elements lay typically 10% from the measured ones, and within 25% four times in five, though small ones can be far off."}, "notes": ["The gradients are for atoms at rest. Vzz is the tensor's principal value of largest size. A coupling is the size of eQVzz/h, for the isotope's tabulated quadrupole moment Q (Stone, IAEA, INDC(NDS)-0833, 2021). A site's number counts its element's sites in the structure's order.", "Our tests had no ²H, and no ¹⁴N in a molecule. Where water or a CH₃, NH₃ or NH₄ group turns, a measured coupling is an average, and can be far smaller.", "The remaining notes are on the crystal's structure and ground state.", "r²SCAN+rVV10 puts Cu's and Ag's filled d levels too high, so such a compound's gap is typically 0.6 to 1.1 eV too narrow, and can close."], "caution": "Some of these results are doubtful; see the notes after them.", "structure": {"cell": {"a": 8.961, "b": 5.658, "c": 14.464, "beta": 105.74}, "sites": [["Cu", "4g", 0.3716, 0.106, 0.0117], ["C", "4g", 0.0432, 0.1271, 0.653], ["C", "4g", 0.1043, 0.3404, 0.6955], ["C", "4g", 0.1296, 0.0052, 0.1061], ["C", "4g", 0.25, 0.4105, 0.6882], ["C", "4g", 0.3272, 0.2672, 0.6389], ["C", "4g", 0.3382, 0.4064, 0.4236], ["N", "4g", 0.2693, 0.0622, 0.5976], ["N", "4g", 0.3209, 0.4066, 0.954], ["H", "4g", 0.0702, 0.0649, 0.845], ["H", "4g", 0.0852, 0.1712, 0.072], ["H", "4g", 0.3029, 0.426, 0.2201], ["H", "4g", 0.4402, 0.3176, 0.6314], ["S", "2e", 0, 0.4669, 0.25], ["S", "4g", 0.3678, 0.1445, 0.3826]], "relaxed_in": "r²SCAN+rVV10", "starting_structure": "a measured one from the Crystallography Open Database"}, "values": {"sites": {"Cu": {"Vzz_1e21_V_per_m2": -6.36, "asymmetry": 0.52, "Vzz_axis": "at 23° to its shortest bond (to N)", "isotope": "63Cu", "quadrupole_coupling_size_MHz": 33.8, "highest_NQR_line_MHz": 17.7}, "C1": {"Vzz_1e21_V_per_m2": 2.72, "asymmetry": 0.27}, "C2": {"Vzz_1e21_V_per_m2": -2.9, "asymmetry": 0.56}, "C3": {"Vzz_1e21_V_per_m2": 2.71, "asymmetry": 0.85}, "C4": {"Vzz_1e21_V_per_m2": 2.65, "asymmetry": 0.2}, "C5": {"Vzz_1e21_V_per_m2": 2.93, "asymmetry": 0.8}, "C6": {"Vzz_1e21_V_per_m2": -2.78, "asymmetry": 0.09}, "N1": {"Vzz_1e21_V_per_m2": -6.6, "asymmetry": 0.13, "isotope": "14N", "quadrupole_coupling_size_MHz": 3.26, "highest_NQR_line_MHz": 2.55}, "N2": {"Vzz_1e21_V_per_m2": -3.33, "asymmetry": 0.28, "isotope": "14N", "quadrupole_coupling_size_MHz": 1.64, "highest_NQR_line_MHz": 1.35}, "H1": {"Vzz_1e21_V_per_m2": 2.78, "asymmetry": 0.07, "isotope": "2H", "quadrupole_coupling_size_MHz": 0.192, "highest_NQR_line_MHz": 0.148}, "H2": {"Vzz_1e21_V_per_m2": 2.8, "asymmetry": 0.07, "isotope": "2H", "quadrupole_coupling_size_MHz": 0.194, "highest_NQR_line_MHz": 0.149}, "H3": {"Vzz_1e21_V_per_m2": 2.79, "asymmetry": 0.07, "isotope": "2H", "quadrupole_coupling_size_MHz": 0.193, "highest_NQR_line_MHz": 0.148}, "H4": {"Vzz_1e21_V_per_m2": 2.77, "asymmetry": 0.08, "isotope": "2H", "quadrupole_coupling_size_MHz": 0.191, "highest_NQR_line_MHz": 0.148}, "S1": {"Vzz_1e21_V_per_m2": -22.5, "asymmetry": 0.83, "isotope": "33S", "quadrupole_coupling_size_MHz": 37.8, "highest_NQR_line_MHz": 21.0}, "S2": {"Vzz_1e21_V_per_m2": 20.7, "asymmetry": 0.22, "isotope": "33S", "quadrupole_coupling_size_MHz": 34.8, "highest_NQR_line_MHz": 17.6}}}, "ground_state": {"method": "r²SCAN+rVV10", "program": "dft", "energy_above_hull_meV_per_atom": 256, "magnetic_order": "none"}, "notes_on_the_results": {"notes": ["By Löwdin's projections, Cu's d orbitals hold 9.74 electrons, and dxy + dx²−y² − (dxz + dyz)/2 − dz² is +0.06, with z along the axis of Vzz. These counts move charge from anions to cations, so they compare only between sites with like neighbours, and to about 0.03 electron. A positive imbalance makes Vzz more positive, but uneven p orbitals, which aren't counted, often outweigh it.", "Where the asymmetry is near 1, Vzz's sign and axis say little.", "The remaining notes are on the crystal's structure and ground state.", "Its volume ends 7% smaller than in the measured structure from which it began. The calculation leaves out thermal and zero-point expansion."]}, "run_times": {"this_property": ["r²SCAN+rVV10 single point with electric field gradients (58 atoms, 60 k-points): 28 s on 16 vCPUs (AMD EPYC).", "r²SCAN+rVV10 single point (58 atoms, 60 k-points): 32 s on 16 vCPUs (AMD EPYC).", "Together these used 16 vCPU-minutes."]}}